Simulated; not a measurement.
{"formula": "ZnIrTeO6", "space_group": "P-31c", "property": "Mössbauer parameters", "of": {"nucleus": "193Ir"}, "method": {"name": "r²SCAN", "program": "dft", "known_error": "These runs use the DFT code's usual PAW data, as the ground state did."}, "notes": ["The hyperfine field rests on the calculated magnetic order, leaves out its orbital and dipolar parts, which can be as large, and isn't given as a value. It has hardly been tested at this nucleus, and may be several times off.", "Spin–orbit coupling is left out, which can move the gradients at and beside Ir and Te. In our tests it moved some heavy elements' by next to nothing, and Bi's in Bi₂Se₃ by over half.", "The gradients are those of the magnetic state, whose order, uneven filling of the orbitals or slight distortion can give a site a gradient or an asymmetry that the structure's symmetry forbids.", "The gradient at Ir depends on how its open d shell is filled, which spin–orbit coupling, left out here, can change. In our tests on four salts of Fe with nearly degenerate d orbitals, the splittings were mostly 1.6 to 3 times too large.", "The remaining notes are on the crystal's structure and ground state.", "The magnetic orders were compared without spin–orbit coupling, which is strong on Ir, and can change which is lowest.", "r²SCAN can choose the wrong magnetic order, or give one to a crystal that really has none."], "caution": "The crystal's structure or ground state is in some doubt; see the notes after the results.", "structure": {"cell": {"a": 5.161, "c": 8.815}, "sites": [["Zn", "2b", 0, 0, 0], ["Ir", "2c", "1/3", "2/3", 0.25], ["Te", "2d", "2/3", "1/3", 0.25], ["O", "12i", 0.0055, 0.3515, 0.6323]], "relaxed_in": "r²SCAN", "starting_structure": "a calculated one from the Alexandria database"}, "values": {"sites": {"Ir": {"isomer_shift_mm_per_s": -0.9, "quadrupole_splitting_mm_per_s": -3.94, "Vzz_1e21_V_per_m2": -24.4, "asymmetry": 0.54, "Vzz_axis": "at 70° to its shortest bond (to O)", "contact_hyperfine_field_T": null}}}, "ground_state": {"method": "r²SCAN", "program": "dft", "energy_above_hull_meV_per_atom": 80, "magnetic_order": "antiferromagnetic", "kind_of_order_is_decided_in_this_method": false}, "notes_on_the_results": {"notes": ["The parameters are for atoms at rest. Velocities are for the γ ray of 73 keV. The splitting has the sign of eQVzz, for the ground level's tabulated quadrupole moment Q of +751 mb (Stone, IAEA, INDC(NDS)-0833, 2021).", "At Ir the calculation gives a contact hyperfine field of size 24.6 T.", "By Löwdin's projections in the DFT code, Ir's d orbitals hold 6.99 electrons, and dxy + dx²−y² − (dxz + dyz)/2 − dz² is −0.33, with z along the axis of Vzz. These counts move charge from anions to cations, so they compare only between sites with like neighbours, and to about 0.03 electron. A positive imbalance makes Vzz more positive, but uneven p orbitals, which aren't counted, often outweigh it.", "The isomer shift is against Ir metal, from the density at the nucleus by a straight line that is fitted to the measured shifts of 7 sites. So few sites make the known error itself unsure, and five of them are complex ions, which we calculated in salts of our own choice.", "The remaining notes are on the crystal's structure and ground state.", "The magnetic order is undecided, since the lowest states are too close to rank with confidence.", "The gap depends on the order: in r²SCAN and on the same k-points, another state, with a net moment of 1.0 μB per formula unit, has a gap that is 0.10 eV narrower.", "A distortion to a lower symmetry strains the crystal by up to 0.5% and shifts atoms by up to 0.04 Å, which is averaged out in the structure that is given.", "Without a U, the gap in r²SCAN of a compound with moments on an open d shell can be several times too narrow.", "We don't give the band gap with spin–orbit coupling, which is in doubt."]}, "run_times": {"this_property": ["r²SCAN single point with electric field gradients (72 atoms, 192 k-points, spin-polarised): 6.8 min on 60 vCPUs (Intel Xeon).", "r²SCAN single point (72 atoms, 192 k-points, spin-polarised): 80 min on 16 vCPUs (AMD EPYC).", "Together these used 28 vCPU-hours."]}}